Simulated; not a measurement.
{"material": "amorphous SiO₂/largely crystalline HfO₂ with an oxide layer of 75% In and 25% La", "family": "dipole layers between amorphous silica and largely crystalline hafnia", "design": {"dopant": "La", "codopant": "In", "share": 75}, "added_cations_1e14_per_cm2": {"In": 5.44, "La": 1.81}, "method": "Learned potentials made this structure. NEP89 quenched the two films, and PET-MAD relaxed them, and then, with every mass set to 25 u, melted the middle of the stack at 5000 K, held it at 3200 K for 4.5 ps, cooled it to 1400 K in 9 ps and then to 100 K, and relaxed it. r²SCAN at 500 eV (PAW, Γ point, dipole correction) then relaxed it for up to 12 steps, towards 0.12 eV/Å. Atoms tagged 0 stayed where the potentials put them, and those tagged 2 moved as one body. The undoped stacks' and crystalline oxides' values were calculated beforehand in the DFT code, with the same PAW files. A threshold shift is the vacuum step of a blank, which is the same stack with a layer of HfO₂, less this stack's.", "check_against_measurements": "This method missed its check: for six elements, differences between mean shifts were 0.32 V off, where 0.25 was allowed and predicting no change gives 0.44. That supports a large change's direction, and not its size. The other quantities are unchecked. No measured shift was compared for In.", "limits": "There is no silicon channel, gate metal or fixed charge, and the layer was put at the interface by hand. The potentials have no explicit long-range electrostatics. PET-MAD's energies favour large dipoles more than r²SCAN's do, so it probably exaggerates differences between layers. The slab's free faces can set its gap. The melt's height is fixed by an assumed volume for each oxide, which the added thickness mostly repeats.", "note": "This is one small glass. Its step scatters from glass to glass by 0.6 to 1.2 V, depending on the layer, so only the mean of many is a prediction. A state's shares are as the DFT code divides it among the atoms, and another division would give other shares.", "zero_of_the_shifts": "The blank only adds HfO₂ to HfO₂, which should shift nothing, yet its vacuum step lies 0.26 ± 0.05 V from that of the stack with no layer, for an unknown cause. So the zero of these shifts is unsure by about that much, and those from the blank were mostly more negative than the measured ones. This layer's mean shift is negative from the blank and positive from the stack with no layer, so the calculation doesn't show which way it moves a threshold.", "threshold_shift_of_all_cells_V": {"mean": -0.252, "standard_error": 0.069, "cells": 127, "mean_from_the_stack_with_no_layer": 0.016}, "r2SCAN": {"vacuum_step_hafnia_less_silica_eV": -0.289, "slab_gap_eV": 2.344, "highest_filled_state_shares": {"O": 0.95, "Si": 0.0, "Hf": 0.03, "In": 0.01, "La": 0.01}, "lowest_empty_state_shares": {"O": 0.56, "Si": 0.08, "Hf": 0.01, "In": 0.34, "La": 0.01}, "threshold_shift_V": -1.304, "largest_force_left_eV_per_angstrom": 0.104, "dopants": {"In": {"effective_coordination_number": 4.4, "oxygen_bond_angstrom": 2.111, "share_of_its_oxygens_on_Si": 0.5, "share_of_its_oxygens_on_Hf": 0.54}, "La": {"effective_coordination_number": 5.81, "oxygen_bond_angstrom": 2.453, "share_of_its_oxygens_on_Si": 0.5, "share_of_its_oxygens_on_Hf": 0.58}}, "Si_O_Si_bridges": 42, "oxygens_on_one_Si": 12, "O_O_bonds": 0}, "structure_from_the_learned_potentials": {"cell_angstrom": [10.5, 10.5, 29.0], "elements": "O O O Si O O Si O O Si Si Si O O Si Si O Si O Si O Si Si Si O O Si O Si O O O Si Si O O Si O O Si O O Si O O O O O O O O O O Si O Si Si O O Si O O O O O O O O Si O O O O O O O Hf Hf Hf Hf Hf Hf O Hf O Hf O O O O Hf O Hf O O O Hf O O Hf O O O O O O Hf Hf O O O O Hf Hf O O O O O O O O O O Hf O O O O O Hf Hf Hf Hf O Hf O Hf O O O O O Hf O O O In In O La O O O O O In In La In In O O O", "tags": "10010000100000111011110111110010001010000100001011110011000110000111010121122221211111121222112222112211111121212121211121222121221122221212122111111111111111111111", "positions_angstrom": [[4.259, 8.113, 14.666], [1.394, 6.51, 7.421], [8.62, 4.161, 5.164], [10.03, 5.614, 10.354], [8.257, 10.079, 8.703], [5.277, 7.773, 5.635], [3.845, 8.242, 6.203], [9.301, 0.424, 6.602], [5.055, 8.524, 10.001], [4.896, 7.31, 8.914], [1.675, 0.043, 8.789], [8.517, 4.153, 8.292], [9.757, 8.275, 7.335], [2.667, 0.768, 7.752], [8.096, 10.217, 10.304], [6.281, 1.958, 10.746], [2.372, 2.624, 11.987], [6.628, 7.547, 6.489], [4.489, 6.035, 9.805], [8.609, 1.484, 12.302], [4.662, 1.939, 10.302], [7.975, 9.166, 12.973], [4.367, 3.67, 6.206], [4.43, 5.572, 11.376], [9.102, 0.889, 10.882], [5.647, 4.536, 11.515], [2.968, 2.118, 13.469], [9.403, 5.939, 11.81], [2.022, 5.938, 6.038], [6.277, 7.185, 8.056], [8.316, 8.976, 11.346], [3.202, 4.806, 6.072], [3.911, 0.792, 6.742], [8.727, 9.536, 7.253], [6.638, 2.718, 9.354], [3.847, 7.892, 7.807], [3.291, 7.53, 13.456], [3.892, 2.138, 5.784], [4.679, 3.568, 7.796], [0.535, 7.675, 8.142], [0.061, 2.708, 6.332], [7.323, 2.547, 11.926], [7.195, 4.681, 5.834], [7.486, 8.92, 6.422], [1.434, 8.998, 8.385], [0.747, 5.16, 5.322], [3.895, 3.224, 14.164], [3.81, 9.864, 5.961], [0.002, 6.91, 9.516], [6.616, 0.361, 10.701], [6.535, 8.577, 13.31], [9.689, 2.398, 13.009], [7.202, 4.192, 7.372], [10.064, 4.243, 5.983], [6.725, 2.584, 16.371], [1.714, 4.081, 11.737], [5.148, 2.332, 8.724], [7.341, 6.294, 5.773], [0.371, 0.977, 8.588], [0.314, 3.043, 14.004], [2.241, 0.146, 10.266], [2.702, 7.331, 5.449], [9.688, 4.899, 7.435], [8.979, 2.593, 8.408], [5.714, 4.137, 5.356], [0.647, 4.423, 10.538], [7.558, 5.704, 13.797], [8.609, 4.902, 9.745], [9.943, 1.676, 7.457], [0.883, 4.341, 13.148], [5.21, 1.019, 7.738], [2.905, 5.106, 11.52], [9.919, 0.961, 23.836], [9.405, 0.636, 16.198], [9.015, 2.324, 18.409], [1.17, 3.354, 21.82], [2.922, 4.771, 22.302], [1.17, 2.109, 23.408], [8.175, 7.353, 23.411], [10.2, 5.912, 18.301], [6.422, 4.772, 22.301], [8.04, 3.664, 19.592], [3.274, 2.124, 19.331], [8.165, 8.708, 19.588], [1.521, 6.915, 18.729], [2.817, 0.429, 18.153], [9.719, 7.276, 19.84], [8.181, 8.603, 21.829], [1.03, 1.543, 18.543], [1.171, 5.882, 22.021], [9.922, 10.018, 22.314], [1.173, 8.603, 21.828], [1.376, 3.315, 19.563], [0.952, 4.385, 18.021], [9.925, 8.65, 23.791], [2.921, 8.652, 23.784], [8.171, 2.106, 23.406], [2.919, 3.404, 23.777], [4.774, 10.208, 18.427], [6.082, 6.159, 17.668], [9.92, 3.402, 23.782], [4.67, 0.633, 22.018], [9.949, 4.39, 20.127], [4.519, 6.566, 12.715], [6.444, 9.683, 20.318], [5.246, 5.568, 15.714], [4.87, 8.634, 19.636], [6.108, 6.906, 14.482], [4.673, 5.886, 22.013], [8.13, 5.11, 18.097], [6.418, 3.403, 23.772], [2.917, 4.529, 20.208], [2.919, 10.02, 22.31], [6.184, 0.999, 17.692], [2.926, 6.209, 23.83], [6.377, 4.704, 20.226], [8.173, 0.63, 22.022], [6.341, 2.321, 19.258], [6.355, 10.298, 15.939], [4.426, 7.328, 18.078], [2.92, 0.963, 23.833], [4.24, 1.57, 16.759], [1.169, 0.631, 22.023], [4.668, 3.36, 21.818], [6.42, 10.021, 22.31], [7.779, 10.468, 18.359], [6.422, 6.21, 23.829], [9.898, 9.939, 20.14], [8.177, 3.354, 21.82], [8.173, 5.883, 22.018], [9.894, 0.338, 18.148], [4.681, 3.522, 19.694], [4.669, 2.109, 23.402], [4.674, 7.356, 23.408], [9.922, 6.208, 23.834], [9.922, 4.769, 22.306], [8.995, 8.553, 14.099], [1.173, 7.354, 23.412], [4.933, 4.46, 17.941], [6.424, 8.652, 23.782], [1.149, 9.605, 18.091], [4.672, 8.608, 21.826], [6.418, 0.963, 23.83], [0.948, 8.472, 19.751], [0.081, 6.554, 16.423], [1.522, 2.03, 14.327], [2.816, 8.557, 12.357], [7.585, 4.88, 11.944], [8.744, 2.656, 16.366], [9.242, 8.676, 17.757], [2.439, 7.544, 16.659], [7.002, 7.396, 16.192], [9.996, 3.756, 15.191], [2.905, 9.822, 16.392], [2.04, 6.86, 14.225], [8.037, 0.311, 13.23], [4.448, 10.313, 15.142], [3.819, 9.734, 11.076], [10.116, 6.356, 14.286], [4.816, 3.5, 15.991], [8.176, 9.269, 16.072], [6.655, 7.437, 19.178], [2.896, 9.501, 20.024], [3.754, 0.686, 13.318]]}, "structure_after_r2SCAN": {"cell_angstrom": [10.5, 10.5, 29.0], "elements": "O O O Si O O Si O O Si Si Si O O Si Si O Si O Si O Si Si Si O O Si O Si O O O Si Si O O Si O O Si O O Si O O O O O O O O O O Si O Si Si O O Si O O O O O O O O Si O O O O O O O Hf Hf Hf Hf Hf Hf O Hf O Hf O O O O Hf O Hf O O O Hf O O Hf O O O O O O Hf Hf O O O O Hf Hf O O O O O O O O O O Hf O O O O O Hf Hf Hf Hf O Hf O Hf O O O O O Hf O O O In In O La O O O O O In In La In In O O O", "tags": "10010000100000111011110111110010001010000100001011110011000110000111010121122221211111121222112222112211111121212121211121222121221122221212122111111111111111111111", "positions_angstrom": [[4.156, 8.049, 14.467], [1.394, 6.51, 7.421], [8.62, 4.161, 5.164], [9.998, 5.614, 10.307], [8.257, 10.079, 8.703], [5.277, 7.773, 5.635], [3.845, 8.242, 6.203], [9.301, 0.424, 6.602], [5.032, 8.494, 10.018], [4.896, 7.31, 8.914], [1.675, 0.043, 8.789], [8.517, 4.153, 8.292], [9.757, 8.275, 7.335], [2.667, 0.768, 7.752], [8.05, 10.2, 10.284], [6.26, 1.955, 10.735], [2.248, 2.484, 11.74], [6.628, 7.547, 6.489], [4.496, 5.986, 9.72], [8.567, 1.414, 12.289], [4.646, 1.968, 10.284], [7.87, 9.084, 12.859], [4.367, 3.67, 6.206], [4.398, 5.44, 11.255], [9.069, 0.851, 10.862], [5.634, 4.422, 11.382], [2.933, 1.992, 13.175], [9.386, 5.92, 11.759], [2.022, 5.938, 6.038], [6.277, 7.185, 8.056], [8.264, 8.912, 11.252], [3.202, 4.806, 6.072], [3.911, 0.792, 6.742], [8.727, 9.536, 7.253], [6.655, 2.676, 9.33], [3.847, 7.892, 7.807], [3.201, 7.37, 13.3], [3.892, 2.138, 5.784], [4.679, 3.568, 7.796], [0.535, 7.675, 8.142], [0.061, 2.708, 6.332], [7.299, 2.502, 11.925], [7.195, 4.681, 5.834], [7.486, 8.92, 6.422], [1.434, 8.998, 8.385], [0.747, 5.16, 5.322], [3.957, 3.052, 13.796], [3.81, 9.864, 5.961], [-0.014, 6.917, 9.499], [6.576, 0.353, 10.669], [6.4, 8.527, 13.113], [9.659, 2.302, 12.992], [7.202, 4.192, 7.372], [10.064, 4.243, 5.983], [6.628, 2.579, 16.11], [1.655, 3.972, 11.556], [5.148, 2.332, 8.724], [7.341, 6.294, 5.773], [0.371, 0.977, 8.588], [0.339, 2.962, 13.9], [2.245, 0.108, 10.256], [2.702, 7.331, 5.449], [9.688, 4.899, 7.435], [8.979, 2.593, 8.408], [5.714, 4.137, 5.356], [0.574, 4.383, 10.393], [7.491, 5.632, 13.699], [8.552, 4.929, 9.715], [9.943, 1.676, 7.457], [0.873, 4.235, 12.986], [5.21, 1.019, 7.738], [2.88, 4.945, 11.317], [9.754, 1.012, 23.553], [9.3, 0.647, 15.942], [8.875, 2.313, 18.204], [1.004, 3.405, 21.537], [2.757, 4.822, 22.018], [1.004, 2.16, 23.125], [8.01, 7.404, 23.128], [10.056, 5.922, 18.127], [6.256, 4.824, 22.017], [7.874, 3.661, 19.341], [3.125, 2.123, 19.055], [8.008, 8.728, 19.349], [1.369, 6.92, 18.542], [2.677, 0.439, 17.872], [9.564, 7.301, 19.639], [8.015, 8.654, 21.545], [0.899, 1.567, 18.23], [1.006, 5.933, 21.738], [9.757, 10.069, 22.031], [1.008, 8.654, 21.544], [1.229, 3.319, 19.3], [0.804, 4.391, 17.775], [9.76, 8.701, 23.507], [2.756, 8.703, 23.501], [8.005, 2.158, 23.123], [2.754, 3.455, 23.493], [4.632, 10.2, 18.126], [5.946, 6.116, 17.506], [9.755, 3.454, 23.498], [4.505, 0.684, 21.734], [9.788, 4.43, 19.853], [4.446, 6.408, 12.603], [6.286, 9.737, 20.031], [5.113, 5.524, 15.485], [4.725, 8.661, 19.381], [6.032, 6.86, 14.333], [4.507, 5.937, 21.73], [7.983, 5.095, 17.834], [6.253, 3.454, 23.489], [2.762, 4.546, 19.918], [2.754, 10.071, 22.027], [6.051, 1.003, 17.44], [2.76, 6.26, 23.546], [6.204, 4.751, 19.906], [8.008, 0.681, 21.738], [6.19, 2.326, 18.998], [6.25, 10.288, 15.68], [4.281, 7.302, 17.872], [2.755, 1.014, 23.549], [4.12, 1.555, 16.462], [1.003, 0.682, 21.74], [4.503, 3.411, 21.534], [6.255, 10.072, 22.026], [7.638, 10.447, 18.052], [6.257, 6.261, 23.545], [9.74, 9.986, 19.866], [8.011, 3.405, 21.536], [8.008, 5.934, 21.734], [9.778, 0.349, 17.883], [4.507, 3.523, 19.421], [4.504, 2.16, 23.119], [4.508, 7.407, 23.124], [9.756, 6.259, 23.55], [9.757, 4.82, 22.022], [8.855, 8.433, 13.981], [1.007, 7.406, 23.129], [4.758, 4.425, 17.659], [6.258, 8.703, 23.498], [1.022, 9.615, 17.821], [4.506, 8.659, 21.542], [6.253, 1.014, 23.547], [0.783, 8.508, 19.492], [-0.042, 6.582, 16.26], [1.564, 1.946, 14.151], [2.672, 8.313, 12.148], [7.554, 4.821, 11.861], [8.647, 2.67, 16.153], [9.148, 8.666, 17.554], [2.315, 7.522, 16.477], [6.845, 7.379, 16.051], [10.057, 3.708, 15.09], [2.758, 9.803, 16.115], [1.989, 6.675, 14.106], [7.958, 0.219, 13.156], [4.349, 10.229, 14.931], [3.782, 9.681, 11.141], [10.06, 6.252, 14.163], [4.711, 3.464, 15.704], [8.05, 9.252, 15.899], [6.509, 7.454, 18.956], [2.747, 9.54, 19.739], [3.682, 0.525, 13.0]]}, "run_times": ["melt and quench of 2 cells with the learned potential PET-MAD, 64 runs (164 atoms): 2,007 to 5,425 s each on 4 vCPUs (AMD EPYC, Intel Xeon).", "r²SCAN relaxation, 127 runs (164 atoms): 134 to 1,088 s each on 16 vCPUs (AMD EPYC, Intel Xeon).", "HSE06 single point, 4 runs (164 atoms): 428 to 749 s each on 16 vCPUs (AMD EPYC)."]}